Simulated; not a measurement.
{"formula": "PrNi4Cd", "space_group": "F-43m", "property": "magnetic ground state among collinear orders", "method": {"name": "r²SCAN", "program": "our DFT code", "known_error": "On metals of V to Ni other than oxides and halides in our tests, it told rightly whether a magnet has a net moment or is an antiferromagnet in 82 of 96, made strong magnets' net moments 14% too large on average, and gave moments to 13 of 22 that have no magnetic order. Its competing phases and elements may have used one too. Put on one zero, their energies agreed within 0.13 meV per atom in nine of ten, but about one magnetic run in fifty ended in another state."}, "notes": ["The moments are spins alone, and a site's is that within a sphere whose radius is about 0.4 of its atom's shortest bond.", "Moments that are too large can reverse the polarisation's sign, as they do in iron.", "Pr is calculated as trivalent, with its 4f electrons held in the core, so their moment and levels are left out. Its PAW file is pslibrary's, regenerated with an added f projector that was set by agreement with VASP.", "In our tests r²SCAN made most magnetic metals' net moments too large, a few by over half. A weak moment can be several times too large, and even a large one may not be real."], "caution": "Some of these results are doubtful; see the notes after them.", "values": {"magnetic_order_without_4f_moments": "ferromagnetic", "kind_of_order_is_decided_in_this_method": true, "net_moment_without_4f_moments_μB_per_formula_unit": 0.75, "magnetisation_without_4f_moments_T": 0.098, "site_moments_without_4f_moments_μB": {"Pr": -0.05, "Ni": 0.25}, "spin_polarisation_at_fermi_level_percent_without_4f_moments": -47, "list_of_orders": [{"order": "parallel spins", "energy_meV_per_magnetic_atom": 0}, {"order": "no moments", "energy_meV_per_magnetic_atom": 8.9}]}, "structure": {"cell": {"a": 7.092}, "sites": [["Pr", "4a", 0, 0, 0], ["Ni", "16e", 0.6232, 0.6232, 0.6232], ["Cd", "4c", 0.25, 0.25, 0.25]], "relaxed_in": "r²SCAN", "starting_structure": "a calculated one from the Materials Project"}, "ground_state": {"method": "r²SCAN", "program": "our DFT code", "energy_above_hull_meV_per_atom": 12}, "notes_on_the_results": {"notes": ["By their coarse meshes of k-points, the list's energies can be several meV off.", "The polarisation is averaged over about 0.1 eV, and is negative since it favours the minority spin.", "DFT often gives a metal weak moments, outside its 4f shells, that the real one lacks, so this one's may not be real.", "This is the lowest state found from eight collinear starts. The list's distances and energies, per Ni, are from rougher runs with fewer k-points, on the structure relaxed from parallel spins. With the full k-points, and relaxed only where that promised a gain, the best other state lies 4.7 meV per Ni higher."]}}